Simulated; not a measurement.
{"material": "amorphous Si₀.₆Ta₀.₄O₁.₈₉N₀.₂₁ on 4H-SiC", "family": "amorphous insulators on GaN and silicon carbide", "design": {"channel": "4H-SiC", "host": "Si", "guest": "Ta", "share": 0.4, "nitrogen": 0.1}, "what": "one periodic stack of amorphous Si₀.₆Ta₀.₄O₁.₈₉N₀.₂₁ and 4H-SiC(0001), with two interfaces", "formula": "Ta14C120H24N8O77Si141", "method": "Quenched from the melt with the learned potential PET-MAD, and partly relaxed in r²SCAN with the channel's inner planes held. The barriers use this stack's line-up, HSE06 edges for the channel, and dielectric-dependent PBE0 edges for the vibrating glass. The channel is two mirrored halves, whose backs are capped with hydrogen and face each other across a gap.", "check_against_measurements": {"summary": "Barriers for holes were compared with 18 photoemission values from three groups, mostly of simple oxides on GaN. A change of insulator within one group's values was 0.63 eV off, against 1.03 eV for predicting no change, but among the metal oxides alone it was hardly better than predicting no change. Barriers for electrons failed the same check (1.6 eV off, no better than no change), and oxynitrides, the interface's own dipole and the other properties are unchecked.", "properties": {"barrier for holes": {"bar": "missed, with an error in a change of 0.63 eV, where 0.5 was allowed and predicting no change gives 1.03", "least_change_taken_as_resolved": "0.65 eV"}}, "failed": {"barrier for electrons": "an error in a change of 1.63 eV, against a bar of 0.50 and 1.60 for predicting no change"}}, "known_limit": "Against 12 measured cases on GaN and SiC, ten of this method's conduction edges were within about 0.8 eV, as often high as low. MgO's was about 3 eV too low, and that of an oxide of Al and Ti 1.5 eV too high. So a change in the barrier for electrons between insulators was no better than predicting none.", "caveats": ["By our own rule, a cell is partly crystallised if its cations' strongest Bragg peak is over half a perfect crystal's. Glassy ones have 0.15 to 0.4 of it, and some lie between.", "The hybrid's gaps of these glasses can miss those of real films by about 2 eV either way. Silica's is 9.9 eV against a measured 8.9 (Afanas'ev and Stesmans, 2000), and MgO's barriers on GaN are 2.3 eV for holes and 0.1 for electrons, against a measured 1.2 and 2.8 (Supardan and colleagues, 2019)."], "against_photoemission": "This very pair wasn't compared. In the check's SiO₂ on 4H-SiC, the insulator's conduction edge over the channel's valence edge is 0.13 eV above one group's measured value, and the barrier for holes is 0.88 eV above one group's measured value. Nitrogen moves the valence edge, and this design may miss by another amount.", "quench_ps": 13.8, "partly_crystallised": false, "strongest_bragg_peak_of_the_cations": 0.241, "barriers_ev": {"electrons": 0.075, "holes": 3.09}, "r2scan_gap_at_one_k_point_ev": 1.626, "largest_force_left_ev_angstrom": 0.088, "structure_from_learned_potential": {"lattice_angstrom": [[9.228, 5.328, 0.0], [-9.228, 5.328, 0.0], [0.0, 0.0, 46.575]], "sites_fractional": [["Si", 0.0029, 0.4982, 0.5885], ["Si", 0.1664, 0.8348, 0.5871], ["Si", 0.9982, 0.0101, 0.5914], ["Si", 0.1798, 0.3379, 0.5901], ["Si", 0.3346, 0.6709, 0.5882], ["Si", 0.3348, 0.1692, 0.5877], ["Si", 0.5049, 0.5018, 0.586], ["Si", 0.664, 0.8282, 0.5905], ["Si", 0.4979, 0.9986, 0.5858], ["Si", 0.661, 0.3283, 0.5877], ["Si", 0.8314, 0.6644, 0.589], ["Si", 0.8267, 0.1658, 0.5888], ["C", 0.1657, 0.6664, 0.5743], ["C", 0.3321, 0.0015, 0.5737], ["C", 0.1665, 0.1674, 0.5754], ["C", 0.3372, 0.5056, 0.5749], ["C", 0.5015, 0.8329, 0.5744], ["C", 0.5001, 0.3333, 0.5734], ["C", 0.6698, 0.6681, 0.574], ["C", 0.8295, 0.9995, 0.5766], ["C", 0.6643, 0.1659, 0.5736], ["C", 0.8333, 0.4975, 0.5759], ["C", 0.9982, 0.8374, 0.5774], ["C", 0.0033, 0.3304, 0.5767], ["Si", 0.1665, 0.6664, 0.5341], ["Si", 0.333, 0.0005, 0.5338], ["Si", 0.1659, 0.1665, 0.5348], ["Si", 0.3336, 0.5011, 0.5344], ["Si", 0.5007, 0.8328, 0.5342], ["Si", 0.5001, 0.3331, 0.5337], ["Si", 0.6674, 0.6674, 0.5342], ["Si", 0.8325, 0.9997, 0.5353], ["Si", 0.6663, 0.1665, 0.5337], ["Si", 0.8332, 0.4996, 0.5348], ["Si", 0.9993, 0.8347, 0.5353], ["Si", 0.0009, 0.3324, 0.5352], ["C", 0.1667, 0.5, 0.5209], ["C", 0.3333, 0.8333, 0.5209], ["C", 0.1667, 1.0, 0.5209], ["C", 0.3333, 0.3333, 0.5209], ["C", 0.5, 0.6667, 0.5209], ["C", 0.5, 0.1667, 0.5209], ["C", 0.6667, 0.5, 0.5209], ["C", 0.8333, 0.8333, 0.5209], ["C", 0.6667, 1.0, 0.5209], ["C", 0.8333, 0.3333, 0.5209], ["C", 0.0, 0.6667, 0.5209], ["C", 0.0, 0.1667, 0.5209], ["Si", 0.1667, 0.5, 0.4803], ["Si", 0.3333, 0.8333, 0.4803], ["Si", 0.1667, 1.0, 0.4803], ["Si", 0.3333, 0.3333, 0.4803], ["Si", 0.5, 0.6667, 0.4803], ["Si", 0.5, 0.1667, 0.4803], ["Si", 0.6667, 0.5, 0.4803], ["Si", 0.8333, 0.8333, 0.4803], ["Si", 0.6667, 1.0, 0.4803], ["Si", 0.8333, 0.3333, 0.4803], ["Si", 0.0, 0.6667, 0.4803], ["Si", 0.0, 0.1667, 0.4803], ["C", 0.1667, 0.6667, 0.4667], ["C", 0.3333, 0.0, 0.4667], ["C", 0.1667, 0.1667, 0.4667], ["C", 0.3333, 0.5, 0.4667], ["C", 0.5, 0.8333, 0.4667], ["C", 0.5, 0.3333, 0.4667], ["C", 0.6667, 0.6667, 0.4667], ["C", 0.8333, 0.0, 0.4667], ["C", 0.6667, 0.1667, 0.4667], ["C", 0.8333, 0.5, 0.4667], ["C", 0.0, 0.8333, 0.4667], ["C", 0.0, 0.3333, 0.4667], ["Si", 0.1667, 0.6667, 0.4262], ["Si", 0.3333, 0.0, 0.4262], ["Si", 0.1667, 0.1667, 0.4262], ["Si", 0.3333, 0.5, 0.4262], ["Si", 0.5, 0.8333, 0.4262], ["Si", 0.5, 0.3333, 0.4262], ["Si", 0.6667, 0.6667, 0.4262], ["Si", 0.8333, 0.0, 0.4262], ["Si", 0.6667, 0.1667, 0.4262], ["Si", 0.8333, 0.5, 0.4262], ["Si", 0.0, 0.8333, 0.4262], ["Si", 0.0, 0.3333, 0.4262], ["C", 1.0, 0.5, 0.4128], ["C", 0.1667, 0.8333, 0.4128], ["C", 0.0, 0.0, 0.4128], ["C", 0.1667, 0.3333, 0.4128], ["C", 0.3333, 0.6667, 0.4128], ["C", 0.3333, 0.1667, 0.4128], ["C", 0.5, 0.5, 0.4128], ["C", 0.6667, 0.8333, 0.4128], ["C", 0.5, 1.0, 0.4128], ["C", 0.6667, 0.3333, 0.4128], ["C", 0.8333, 0.6667, 0.4128], ["C", 0.8333, 0.1667, 0.4128], ["Si", 1.0, 0.5, 0.3721], ["Si", 0.1667, 0.8333, 0.3721], ["Si", 0.0, 0.0, 0.3721], ["Si", 0.1667, 0.3333, 0.3721], ["Si", 0.3333, 0.6667, 0.3721], ["Si", 0.3333, 0.1667, 0.3721], ["Si", 0.5, 0.5, 0.3721], ["Si", 0.6667, 0.8333, 0.3721], ["Si", 0.5, 1.0, 0.3721], ["Si", 0.6667, 0.3333, 0.3721], ["Si", 0.8333, 0.6667, 0.3721], ["Si", 0.8333, 0.1667, 0.3721], ["C", 0.1667, 0.6667, 0.3586], ["C", 0.3333, 0.0, 0.3586], ["C", 0.1667, 0.1667, 0.3586], ["C", 0.3333, 0.5, 0.3586], ["C", 0.5, 0.8333, 0.3586], ["C", 0.5, 0.3333, 0.3586], ["C", 0.6667, 0.6667, 0.3586], ["C", 0.8333, 0.0, 0.3586], ["C", 0.6667, 0.1667, 0.3586], ["C", 0.8333, 0.5, 0.3586], ["C", 0.0, 0.8333, 0.3586], ["C", 0.0, 0.3333, 0.3586], ["H", 0.1667, 0.6667, 0.3356], ["H", 0.3333, 0.0, 0.3356], ["H", 0.1667, 0.1667, 0.3356], ["H", 0.3333, 0.5, 0.3356], ["H", 0.5, 0.8333, 0.3356], ["H", 0.5, 0.3333, 0.3356], ["H", 0.6667, 0.6667, 0.3356], ["H", 0.8333, 0.0, 0.3356], ["H", 0.6667, 0.1667, 0.3356], ["H", 0.8333, 0.5, 0.3356], ["H", 0.0, 0.8333, 0.3356], ["H", 0.0, 0.3333, 0.3356], ["Si", 0.0037, 0.505, 0.9989], ["Si", 0.1648, 0.8433, 0.9994], ["Si", 0.0004, 0.007, 0.0005], ["Si", 0.1636, 0.3372, 0.9981], ["Si", 0.3321, 0.6785, 0.9983], ["Si", 0.3397, 0.1767, 0.9993], ["Si", 0.5022, 0.504, 0.9986], ["Si", 0.6656, 0.8403, 0.0012], ["Si", 0.4983, 0.0052, 0.0014], ["Si", 0.6723, 0.3444, 0.0022], ["Si", 0.8386, 0.6786, 0.9992], ["Si", 0.8342, 0.1711, 0.9997], ["C", 0.1664, 0.6742, 0.013], ["C", 0.3331, 0.0071, 0.0139], ["C", 0.1699, 0.1738, 0.0125], ["C", 0.3336, 0.5074, 0.0106], ["C", 0.4987, 0.8377, 0.0143], ["C", 0.5029, 0.3406, 0.0146], ["C", 0.6674, 0.672, 0.0125], ["C", 0.8337, 0.0057, 0.0141], ["C", 0.6679, 0.172, 0.0132], ["C", 0.8398, 0.5107, 0.0134], ["C", 0.0016, 0.8418, 0.0142], ["C", 0.9993, 0.3368, 0.0135], ["Si", 0.1666, 0.6679, 0.0535], ["Si", 0.3328, 0.0012, 0.054], ["Si", 0.1675, 0.1681, 0.0534], ["Si", 0.3332, 0.5015, 0.0527], ["Si", 0.4991, 0.8333, 0.0543], ["Si", 0.5, 0.3344, 0.0543], ["Si", 0.6667, 0.6671, 0.0535], ["Si", 0.8337, 0.0011, 0.0542], ["Si", 0.667, 0.1673, 0.054], ["Si", 0.8352, 0.5025, 0.0539], ["Si", 0.0006, 0.8346, 0.0541], ["Si", 0.9999, 0.3338, 0.0537], ["C", 0.1667, 0.5, 0.0675], ["C", 0.3333, 0.8333, 0.0675], ["C", 0.1667, 1.0, 0.0675], ["C", 0.3333, 0.3333, 0.0675], ["C", 0.5, 0.6667, 0.0675], ["C", 0.5, 0.1667, 0.0675], ["C", 0.6667, 0.5, 0.0675], ["C", 0.8333, 0.8333, 0.0675], ["C", 0.6667, 1.0, 0.0675], ["C", 0.8333, 0.3333, 0.0675], ["C", 0.0, 0.6667, 0.0675], ["C", 0.0, 0.1667, 0.0675], ["Si", 0.1667, 0.5, 0.1081], ["Si", 0.3333, 0.8333, 0.1081], ["Si", 0.1667, 1.0, 0.1081], ["Si", 0.3333, 0.3333, 0.1081], ["Si", 0.5, 0.6667, 0.1081], ["Si", 0.5, 0.1667, 0.1081], ["Si", 0.6667, 0.5, 0.1081], ["Si", 0.8333, 0.8333, 0.1081], ["Si", 0.6667, 1.0, 0.1081], ["Si", 0.8333, 0.3333, 0.1081], ["Si", 0.0, 0.6667, 0.1081], ["Si", 0.0, 0.1667, 0.1081], ["C", 0.1667, 0.6667, 0.1217], ["C", 0.3333, 0.0, 0.1217], ["C", 0.1667, 0.1667, 0.1217], ["C", 0.3333, 0.5, 0.1217], ["C", 0.5, 0.8333, 0.1217], ["C", 0.5, 0.3333, 0.1217], ["C", 0.6667, 0.6667, 0.1217], ["C", 0.8333, 0.0, 0.1217], ["C", 0.6667, 0.1667, 0.1217], ["C", 0.8333, 0.5, 0.1217], ["C", 0.0, 0.8333, 0.1217], ["C", 0.0, 0.3333, 0.1217], ["Si", 0.1667, 0.6667, 0.1622], ["Si", 0.3333, 0.0, 0.1622], ["Si", 0.1667, 0.1667, 0.1622], ["Si", 0.3333, 0.5, 0.1622], ["Si", 0.5, 0.8333, 0.1622], ["Si", 0.5, 0.3333, 0.1622], ["Si", 0.6667, 0.6667, 0.1622], ["Si", 0.8333, 0.0, 0.1622], ["Si", 0.6667, 0.1667, 0.1622], ["Si", 0.8333, 0.5, 0.1622], ["Si", 0.0, 0.8333, 0.1622], ["Si", 0.0, 0.3333, 0.1622], ["C", 1.0, 0.5, 0.1756], ["C", 0.1667, 0.8333, 0.1756], ["C", 0.0, 0.0, 0.1756], ["C", 0.1667, 0.3333, 0.1756], ["C", 0.3333, 0.6667, 0.1756], ["C", 0.3333, 0.1667, 0.1756], ["C", 0.5, 0.5, 0.1756], ["C", 0.6667, 0.8333, 0.1756], ["C", 0.5, 1.0, 0.1756], ["C", 0.6667, 0.3333, 0.1756], ["C", 0.8333, 0.6667, 0.1756], ["C", 0.8333, 0.1667, 0.1756], ["Si", 1.0, 0.5, 0.2162], ["Si", 0.1667, 0.8333, 0.2162], ["Si", 0.0, 0.0, 0.2162], ["Si", 0.1667, 0.3333, 0.2162], ["Si", 0.3333, 0.6667, 0.2162], ["Si", 0.3333, 0.1667, 0.2162], ["Si", 0.5, 0.5, 0.2162], ["Si", 0.6667, 0.8333, 0.2162], ["Si", 0.5, 1.0, 0.2162], ["Si", 0.6667, 0.3333, 0.2162], ["Si", 0.8333, 0.6667, 0.2162], ["Si", 0.8333, 0.1667, 0.2162], ["C", 0.1667, 0.6667, 0.2298], ["C", 0.3333, 0.0, 0.2298], ["C", 0.1667, 0.1667, 0.2298], ["C", 0.3333, 0.5, 0.2298], ["C", 0.5, 0.8333, 0.2298], ["C", 0.5, 0.3333, 0.2298], ["C", 0.6667, 0.6667, 0.2298], ["C", 0.8333, 0.0, 0.2298], ["C", 0.6667, 0.1667, 0.2298], ["C", 0.8333, 0.5, 0.2298], ["C", 0.0, 0.8333, 0.2298], ["C", 0.0, 0.3333, 0.2298], ["H", 0.1667, 0.6667, 0.2528], ["H", 0.3333, 0.0, 0.2528], ["H", 0.1667, 0.1667, 0.2528], ["H", 0.3333, 0.5, 0.2528], ["H", 0.5, 0.8333, 0.2528], ["H", 0.5, 0.3333, 0.2528], ["H", 0.6667, 0.6667, 0.2528], ["H", 0.8333, 0.0, 0.2528], ["H", 0.6667, 0.1667, 0.2528], ["H", 0.8333, 0.5, 0.2528], ["H", 0.0, 0.8333, 0.2528], ["H", 0.0, 0.3333, 0.2528], ["O", 0.3835, 0.7504, 0.8172], ["Ta", 0.02, 0.1166, 0.6655], ["Ta", 0.0909, 0.6111, 0.8514], ["O", 0.4583, 0.2851, 0.8023], ["Ta", 0.6844, 0.0634, 0.7018], ["O", 0.4782, 0.9822, 0.6208], ["O", 0.2774, 0.4767, 0.853], ["O", 0.9729, 0.7013, 0.9155], ["O", 0.024, 0.1263, 0.7646], ["O", 0.9208, 0.9912, 0.8141], ["O", 0.232, 0.3565, 0.6237], ["Si", 0.3501, 0.8609, 0.7354], ["O", 0.8027, 0.1392, 0.8309], ["O", 0.8656, 0.984, 0.87], ["Ta", 0.3723, 0.3393, 0.6503], ["Si", 0.1306, 0.3367, 0.8441], ["Si", 0.3341, 0.1262, 0.8156], ["O", 0.6413, 0.2991, 0.6227], ["O", 0.8232, 0.3635, 0.6637], ["Ta", 0.8272, 0.3419, 0.7438], ["O", 0.5102, 0.5859, 0.8139], ["O", 0.6622, 0.8611, 0.9664], ["O", 0.4143, 0.3097, 0.9012], ["N", 0.1815, 0.4689, 0.9097], ["N", 0.4857, 0.609, 0.8917], ["Si", 0.6053, 0.8255, 0.7467], ["O", 0.8121, 0.763, 0.6807], ["O", 0.3278, 0.7135, 0.9634], ["O", 0.9233, 0.5795, 0.8692], ["O", 0.0965, 0.5686, 0.675], ["O", 0.6394, 0.0048, 0.91], ["O", 0.9624, 0.4049, 0.7778], ["O", 0.5151, 0.5098, 0.6707], ["Si", 0.5326, 0.7484, 0.8121], ["N", 0.682, 0.4978, 0.9108], ["N", 0.6551, 0.7967, 0.6268], ["O", 0.5125, 0.4884, 0.9638], ["O", 0.6534, 0.8515, 0.8347], ["O", 0.188, 0.8363, 0.6219], ["O", 0.0618, 0.7797, 0.6975], ["Si", 0.5135, 0.0495, 0.9078], ["O", 0.8252, 0.8706, 0.9224], ["Ta", 0.6775, 0.6644, 0.6482], ["Si", 0.3069, 0.8361, 0.8041], ["Si", 0.0852, 0.6408, 0.7043], ["O", 0.5853, 0.6629, 0.7406], ["O", 0.8915, 0.1998, 0.7262], ["O", 0.6741, 0.2195, 0.7185], ["O", 0.8163, 0.038, 0.6793], ["Ta", 0.0324, 0.3723, 0.9345], ["O", 0.9476, 0.1614, 0.916], ["O", 0.6138, 0.1009, 0.6679], ["O", 0.0148, 0.4948, 0.6232], ["Ta", 0.2853, 0.0179, 0.6834], ["O", 0.1874, 0.0696, 0.7975], ["O", 0.0144, 0.4947, 0.9644], ["O", 0.3331, 0.6967, 0.6236], ["Si", 0.9463, 0.8395, 0.703], ["O", 0.5206, 0.4949, 0.6207], ["O", 0.5554, 0.1872, 0.9271], ["O", 0.7082, 0.2036, 0.7766], ["O", 0.9908, 0.0011, 0.9655], ["Si", 0.3343, 0.843, 0.6344], ["O", 0.145, 0.7417, 0.8198], ["Si", 0.4422, 0.2363, 0.8724], ["Ta", 0.7281, 0.6183, 0.7533], ["O", 0.1236, 0.27, 0.8125], ["O", 0.2153, 0.2647, 0.676], ["O", 0.2521, 0.6785, 0.8739], ["O", 0.333, 0.8814, 0.668], ["O", 0.8162, 0.6493, 0.6242], ["O", 0.6826, 0.3624, 0.9675], ["O", 0.7936, 0.1683, 0.6234], ["Ta", 0.8289, 0.298, 0.8072], ["O", 0.235, 0.7057, 0.7217], ["O", 0.8613, 0.7085, 0.9649], ["O", 0.8905, 0.7603, 0.7355], ["O", 0.0931, 0.2181, 0.8683], ["O", 0.0156, 0.293, 0.6596], ["O", 0.3135, 0.8383, 0.7697], ["Si", 0.8569, 0.539, 0.9046], ["O", 0.9563, 0.5111, 0.7229], ["O", 0.9929, 0.0478, 0.6261], ["N", 0.1725, 0.8601, 0.9618], ["N", 0.5557, 0.4136, 0.8577], ["Si", 0.0618, 0.1122, 0.7974], ["O", 0.8312, 0.1617, 0.9641], ["Ta", 0.5384, 0.3435, 0.9422], ["O", 0.7454, 0.629, 0.7923], ["Si", 0.9388, 0.0754, 0.7346], ["O", 0.1428, 0.3321, 0.9636], ["O", 0.0851, 0.0119, 0.9064], ["O", 0.3634, 0.9035, 0.9173], ["Si", 0.328, 0.8601, 0.9513], ["O", 0.3256, 0.9892, 0.7227], ["Si", 0.5487, 0.4984, 0.8907], ["Ta", 0.0008, 0.8583, 0.9385], ["O", 0.5832, 0.8237, 0.7807], ["O", 0.3126, 0.158, 0.8486], ["O", 0.4771, 0.9892, 0.9667], ["Si", 0.709, 0.2268, 0.644], ["O", 0.7081, 0.4384, 0.7483], ["O", 0.4195, 0.2034, 0.6741], ["O", 0.0223, 0.4126, 0.8384], ["O", 0.3694, 0.2008, 0.9646], ["Si", 0.9936, 0.43, 0.6552], ["Ta", 0.595, 0.4629, 0.8184], ["Si", 0.8106, 0.992, 0.8385], ["O", 0.1235, 0.9946, 0.6645], ["Si", 0.3147, 0.5592, 0.8857], ["O", 0.7723, 0.9409, 0.7389], ["Si", 0.0023, 0.0865, 0.8912], ["Ta", 0.7675, 0.9931, 0.937], ["N", 0.5223, 0.8941, 0.7257], ["O", 0.8893, 0.4124, 0.9135], ["O", 0.7518, 0.4111, 0.8187], ["O", 0.3817, 0.0047, 0.8139], ["O", 0.3468, 0.189, 0.6223], ["O", 0.4941, 0.1169, 0.8768], ["N", 0.0139, 0.0223, 0.7086]]}, "structure_after_r2scan": {"lattice_angstrom": [[9.228, 5.328, 0.0], [-9.228, 5.328, 0.0], [0.0, 0.0, 46.575]], "sites_fractional": [["Si", 0.0024, 0.4935, 0.5889], ["Si", 0.1661, 0.8309, 0.5873], ["Si", 0.998, 0.0043, 0.5909], ["Si", 0.1777, 0.334, 0.5901], ["Si", 0.334, 0.6671, 0.5882], ["Si", 0.3343, 0.1652, 0.5876], ["Si", 0.5038, 0.4971, 0.586], ["Si", 0.6635, 0.8241, 0.5909], ["Si", 0.4972, 0.995, 0.5858], ["Si", 0.6609, 0.3243, 0.5878], ["Si", 0.8306, 0.6598, 0.589], ["Si", 0.8264, 0.1619, 0.5883], ["C", 0.1644, 0.6623, 0.5746], ["C", 0.3313, 0.9981, 0.5738], ["C", 0.1662, 0.1642, 0.5755], ["C", 0.3363, 0.5018, 0.5752], ["C", 0.5014, 0.8297, 0.5746], ["C", 0.4998, 0.3295, 0.5735], ["C", 0.6689, 0.6642, 0.5742], ["C", 0.8293, 0.9958, 0.5767], ["C", 0.6636, 0.1624, 0.5735], ["C", 0.8334, 0.4938, 0.5763], ["C", 0.9978, 0.8332, 0.5775], ["C", 0.0023, 0.327, 0.5765], ["Si", 0.1662, 0.6656, 0.5343], ["Si", 0.3328, 0.0, 0.5338], ["Si", 0.1659, 0.1661, 0.5348], ["Si", 0.3336, 0.5007, 0.5344], ["Si", 0.5008, 0.8323, 0.5343], ["Si", 0.5002, 0.3324, 0.5337], ["Si", 0.6672, 0.6668, 0.5342], ["Si", 0.8322, 0.9988, 0.5352], ["Si", 0.666, 0.1659, 0.5337], ["Si", 0.8331, 0.4988, 0.5349], ["Si", 0.9993, 0.8338, 0.5352], ["Si", 0.0009, 0.3318, 0.5351], ["C", 0.1667, 0.5, 0.5209], ["C", 0.3333, 0.8333, 0.5209], ["C", 0.1667, 1.0, 0.5209], ["C", 0.3333, 0.3333, 0.5209], ["C", 0.5, 0.6667, 0.5209], ["C", 0.5, 0.1667, 0.5209], ["C", 0.6667, 0.5, 0.5209], ["C", 0.8333, 0.8333, 0.5209], ["C", 0.6667, 1.0, 0.5209], ["C", 0.8333, 0.3333, 0.5209], ["C", 0.0, 0.6667, 0.5209], ["C", 0.0, 0.1667, 0.5209], ["Si", 0.1667, 0.5, 0.4803], ["Si", 0.3333, 0.8333, 0.4803], ["Si", 0.1667, 1.0, 0.4803], ["Si", 0.3333, 0.3333, 0.4803], ["Si", 0.5, 0.6667, 0.4803], ["Si", 0.5, 0.1667, 0.4803], ["Si", 0.6667, 0.5, 0.4803], ["Si", 0.8333, 0.8333, 0.4803], ["Si", 0.6667, 1.0, 0.4803], ["Si", 0.8333, 0.3333, 0.4803], ["Si", 0.0, 0.6667, 0.4803], ["Si", 0.0, 0.1667, 0.4803], ["C", 0.1667, 0.6667, 0.4667], ["C", 0.3333, 0.0, 0.4667], ["C", 0.1667, 0.1667, 0.4667], ["C", 0.3333, 0.5, 0.4667], ["C", 0.5, 0.8333, 0.4667], ["C", 0.5, 0.3333, 0.4667], ["C", 0.6667, 0.6667, 0.4667], ["C", 0.8333, 0.0, 0.4667], ["C", 0.6667, 0.1667, 0.4667], ["C", 0.8333, 0.5, 0.4667], ["C", 0.0, 0.8333, 0.4667], ["C", 0.0, 0.3333, 0.4667], ["Si", 0.1667, 0.6667, 0.4262], ["Si", 0.3333, 0.0, 0.4262], ["Si", 0.1667, 0.1667, 0.4262], ["Si", 0.3333, 0.5, 0.4262], ["Si", 0.5, 0.8333, 0.4262], ["Si", 0.5, 0.3333, 0.4262], ["Si", 0.6667, 0.6667, 0.4262], ["Si", 0.8333, 0.0, 0.4262], ["Si", 0.6667, 0.1667, 0.4262], ["Si", 0.8333, 0.5, 0.4262], ["Si", 0.0, 0.8333, 0.4262], ["Si", 0.0, 0.3333, 0.4262], ["C", 1.0, 0.5, 0.4128], ["C", 0.1667, 0.8333, 0.4128], ["C", 0.0, 0.0, 0.4128], ["C", 0.1667, 0.3333, 0.4128], ["C", 0.3333, 0.6667, 0.4128], ["C", 0.3333, 0.1667, 0.4128], ["C", 0.5, 0.5, 0.4128], ["C", 0.6667, 0.8333, 0.4128], ["C", 0.5, 1.0, 0.4128], ["C", 0.6667, 0.3333, 0.4128], ["C", 0.8333, 0.6667, 0.4128], ["C", 0.8333, 0.1667, 0.4128], ["Si", 1.0, 0.5, 0.3721], ["Si", 0.1667, 0.8333, 0.3721], ["Si", 0.0, 0.0, 0.3721], ["Si", 0.1667, 0.3333, 0.3721], ["Si", 0.3333, 0.6667, 0.3721], ["Si", 0.3333, 0.1667, 0.3721], ["Si", 0.5, 0.5, 0.3721], ["Si", 0.6667, 0.8333, 0.3721], ["Si", 0.5, 1.0, 0.3721], ["Si", 0.6667, 0.3333, 0.3721], ["Si", 0.8333, 0.6667, 0.3721], ["Si", 0.8333, 0.1667, 0.3721], ["C", 0.1667, 0.6667, 0.3586], ["C", 0.3333, 0.0, 0.3586], ["C", 0.1667, 0.1667, 0.3586], ["C", 0.3333, 0.5, 0.3586], ["C", 0.5, 0.8333, 0.3586], ["C", 0.5, 0.3333, 0.3586], ["C", 0.6667, 0.6667, 0.3586], ["C", 0.8333, 0.0, 0.3586], ["C", 0.6667, 0.1667, 0.3586], ["C", 0.8333, 0.5, 0.3586], ["C", 0.0, 0.8333, 0.3586], ["C", 0.0, 0.3333, 0.3586], ["H", 0.1667, 0.6667, 0.3356], ["H", 0.3333, 0.0, 0.3356], ["H", 0.1667, 0.1667, 0.3356], ["H", 0.3333, 0.5, 0.3356], ["H", 0.5, 0.8333, 0.3356], ["H", 0.5, 0.3333, 0.3356], ["H", 0.6667, 0.6667, 0.3356], ["H", 0.8333, 0.0, 0.3356], ["H", 0.6667, 0.1667, 0.3356], ["H", 0.8333, 0.5, 0.3356], ["H", 0.0, 0.8333, 0.3356], ["H", 0.0, 0.3333, 0.3356], ["Si", 0.0022, 0.5008, 0.9994], ["Si", 0.1637, 0.839, 0.9999], ["Si", 0.9974, 0.0024, 0.0], ["Si", 0.1628, 0.3341, 0.9984], ["Si", 0.3311, 0.6743, 0.9987], ["Si", 0.3379, 0.1727, 0.9996], ["Si", 0.5013, 0.5007, 0.9985], ["Si", 0.6639, 0.8368, 0.0017], ["Si", 0.4966, 0.0012, 0.0017], ["Si", 0.6706, 0.3404, 0.0023], ["Si", 0.8366, 0.6738, 0.9997], ["Si", 0.8336, 0.168, 0.9999], ["C", 0.1651, 0.6705, 0.0131], ["C", 0.3316, 0.0039, 0.014], ["C", 0.1676, 0.1697, 0.012], ["C", 0.333, 0.5041, 0.0106], ["C", 0.4976, 0.8347, 0.0145], ["C", 0.5016, 0.3374, 0.0145], ["C", 0.6662, 0.6688, 0.0125], ["C", 0.8326, 0.0026, 0.0141], ["C", 0.6668, 0.1689, 0.013], ["C", 0.838, 0.5066, 0.0133], ["C", 0.0, 0.8384, 0.014], ["C", 0.9987, 0.3338, 0.0137], ["Si", 0.1662, 0.6672, 0.0537], ["Si", 0.3325, 0.0006, 0.0542], ["Si", 0.1668, 0.167, 0.0534], ["Si", 0.3332, 0.5009, 0.0529], ["Si", 0.4989, 0.8328, 0.0544], ["Si", 0.4998, 0.3339, 0.0543], ["Si", 0.6664, 0.6664, 0.0536], ["Si", 0.8336, 0.0007, 0.0543], ["Si", 0.6668, 0.1667, 0.054], ["Si", 0.8349, 0.5018, 0.054], ["Si", 0.0004, 0.8342, 0.0542], ["Si", 0.9997, 0.3331, 0.0539], ["C", 0.1667, 0.5, 0.0675], ["C", 0.3333, 0.8333, 0.0675], ["C", 0.1667, 1.0, 0.0675], ["C", 0.3333, 0.3333, 0.0675], ["C", 0.5, 0.6667, 0.0675], ["C", 0.5, 0.1667, 0.0675], ["C", 0.6667, 0.5, 0.0675], ["C", 0.8333, 0.8333, 0.0675], ["C", 0.6667, 1.0, 0.0675], ["C", 0.8333, 0.3333, 0.0675], ["C", 0.0, 0.6667, 0.0675], ["C", 0.0, 0.1667, 0.0675], ["Si", 0.1667, 0.5, 0.1081], ["Si", 0.3333, 0.8333, 0.1081], ["Si", 0.1667, 1.0, 0.1081], ["Si", 0.3333, 0.3333, 0.1081], ["Si", 0.5, 0.6667, 0.1081], ["Si", 0.5, 0.1667, 0.1081], ["Si", 0.6667, 0.5, 0.1081], ["Si", 0.8333, 0.8333, 0.1081], ["Si", 0.6667, 1.0, 0.1081], ["Si", 0.8333, 0.3333, 0.1081], ["Si", 0.0, 0.6667, 0.1081], ["Si", 0.0, 0.1667, 0.1081], ["C", 0.1667, 0.6667, 0.1217], ["C", 0.3333, 0.0, 0.1217], ["C", 0.1667, 0.1667, 0.1217], ["C", 0.3333, 0.5, 0.1217], ["C", 0.5, 0.8333, 0.1217], ["C", 0.5, 0.3333, 0.1217], ["C", 0.6667, 0.6667, 0.1217], ["C", 0.8333, 0.0, 0.1217], ["C", 0.6667, 0.1667, 0.1217], ["C", 0.8333, 0.5, 0.1217], ["C", 0.0, 0.8333, 0.1217], ["C", 0.0, 0.3333, 0.1217], ["Si", 0.1667, 0.6667, 0.1622], ["Si", 0.3333, 0.0, 0.1622], ["Si", 0.1667, 0.1667, 0.1622], ["Si", 0.3333, 0.5, 0.1622], ["Si", 0.5, 0.8333, 0.1622], ["Si", 0.5, 0.3333, 0.1622], ["Si", 0.6667, 0.6667, 0.1622], ["Si", 0.8333, 0.0, 0.1622], ["Si", 0.6667, 0.1667, 0.1622], ["Si", 0.8333, 0.5, 0.1622], ["Si", 0.0, 0.8333, 0.1622], ["Si", 0.0, 0.3333, 0.1622], ["C", 1.0, 0.5, 0.1756], ["C", 0.1667, 0.8333, 0.1756], ["C", 0.0, 0.0, 0.1756], ["C", 0.1667, 0.3333, 0.1756], ["C", 0.3333, 0.6667, 0.1756], ["C", 0.3333, 0.1667, 0.1756], ["C", 0.5, 0.5, 0.1756], ["C", 0.6667, 0.8333, 0.1756], ["C", 0.5, 1.0, 0.1756], ["C", 0.6667, 0.3333, 0.1756], ["C", 0.8333, 0.6667, 0.1756], ["C", 0.8333, 0.1667, 0.1756], ["Si", 1.0, 0.5, 0.2162], ["Si", 0.1667, 0.8333, 0.2162], ["Si", 0.0, 0.0, 0.2162], ["Si", 0.1667, 0.3333, 0.2162], ["Si", 0.3333, 0.6667, 0.2162], ["Si", 0.3333, 0.1667, 0.2162], ["Si", 0.5, 0.5, 0.2162], ["Si", 0.6667, 0.8333, 0.2162], ["Si", 0.5, 1.0, 0.2162], ["Si", 0.6667, 0.3333, 0.2162], ["Si", 0.8333, 0.6667, 0.2162], ["Si", 0.8333, 0.1667, 0.2162], ["C", 0.1667, 0.6667, 0.2298], ["C", 0.3333, 0.0, 0.2298], ["C", 0.1667, 0.1667, 0.2298], ["C", 0.3333, 0.5, 0.2298], ["C", 0.5, 0.8333, 0.2298], ["C", 0.5, 0.3333, 0.2298], ["C", 0.6667, 0.6667, 0.2298], ["C", 0.8333, 0.0, 0.2298], ["C", 0.6667, 0.1667, 0.2298], ["C", 0.8333, 0.5, 0.2298], ["C", 0.0, 0.8333, 0.2298], ["C", 0.0, 0.3333, 0.2298], ["H", 0.1667, 0.6667, 0.2528], ["H", 0.3333, 0.0, 0.2528], ["H", 0.1667, 0.1667, 0.2528], ["H", 0.3333, 0.5, 0.2528], ["H", 0.5, 0.8333, 0.2528], ["H", 0.5, 0.3333, 0.2528], ["H", 0.6667, 0.6667, 0.2528], ["H", 0.8333, 0.0, 0.2528], ["H", 0.6667, 0.1667, 0.2528], ["H", 0.8333, 0.5, 0.2528], ["H", 0.0, 0.8333, 0.2528], ["H", 0.0, 0.3333, 0.2528], ["O", 0.3933, 0.7326, 0.8201], ["Ta", 0.0145, 0.0922, 0.6657], ["Ta", 0.098, 0.5735, 0.8523], ["O", 0.4511, 0.2477, 0.8024], ["Ta", 0.6772, 0.0408, 0.7006], ["O", 0.4768, 0.9778, 0.6209], ["O", 0.2346, 0.4741, 0.8521], ["O", 0.9655, 0.6851, 0.915], ["O", 0.0307, 0.1114, 0.7643], ["O", 0.9211, 0.9661, 0.8131], ["O", 0.2263, 0.3497, 0.6243], ["Si", 0.3529, 0.837, 0.7364], ["O", 0.7752, 0.0884, 0.8283], ["O", 0.8707, 0.9732, 0.8689], ["Ta", 0.3632, 0.3275, 0.65], ["Si", 0.1125, 0.3091, 0.8438], ["Si", 0.3262, 0.0923, 0.8164], ["O", 0.6412, 0.2928, 0.623], ["O", 0.8231, 0.3509, 0.6638], ["Ta", 0.8202, 0.313, 0.7439], ["O", 0.4897, 0.5427, 0.8135], ["O", 0.6602, 0.8542, 0.9668], ["O", 0.4089, 0.2919, 0.9006], ["N", 0.1674, 0.4572, 0.9094], ["N", 0.4704, 0.5815, 0.8885], ["Si", 0.606, 0.7959, 0.7472], ["O", 0.8077, 0.7344, 0.6815], ["O", 0.3257, 0.7064, 0.9637], ["O", 0.9316, 0.5506, 0.8698], ["O", 0.0997, 0.5426, 0.6759], ["O", 0.6424, 0.9962, 0.9114], ["O", 0.9495, 0.3629, 0.7782], ["O", 0.5044, 0.4954, 0.6709], ["Si", 0.5285, 0.7105, 0.8125], ["N", 0.677, 0.4841, 0.9089], ["N", 0.6552, 0.7883, 0.6273], ["O", 0.5109, 0.4818, 0.9636], ["O", 0.6614, 0.8025, 0.834], ["O", 0.1889, 0.8317, 0.6222], ["O", 0.0614, 0.7525, 0.6977], ["Si", 0.5162, 0.0393, 0.9088], ["O", 0.8222, 0.8565, 0.9217], ["Ta", 0.6713, 0.6504, 0.6479], ["Si", 0.3054, 0.8024, 0.8053], ["Si", 0.0869, 0.6147, 0.7051], ["O", 0.5825, 0.6342, 0.7386], ["O", 0.8736, 0.1586, 0.727], ["O", 0.6717, 0.1989, 0.7172], ["O", 0.8083, 0.0082, 0.6801], ["Ta", 0.0231, 0.359, 0.9357], ["O", 0.9491, 0.1491, 0.9157], ["O", 0.6142, 0.0884, 0.667], ["O", 0.0156, 0.4825, 0.6237], ["Ta", 0.2807, 0.9993, 0.685], ["O", 0.1824, 0.0388, 0.7976], ["O", 0.0118, 0.4874, 0.9647], ["O", 0.3338, 0.6917, 0.6237], ["Si", 0.9438, 0.8106, 0.7033], ["O", 0.5181, 0.4863, 0.6209], ["O", 0.5528, 0.1779, 0.9275], ["O", 0.6924, 0.1733, 0.7751], ["O", 0.9793, 0.9891, 0.9647], ["Si", 0.3346, 0.8373, 0.6344], ["O", 0.1421, 0.6951, 0.8193], ["Si", 0.4374, 0.2139, 0.8723], ["Ta", 0.7255, 0.5928, 0.7526], ["O", 0.1267, 0.2447, 0.8133], ["O", 0.2066, 0.2428, 0.6763], ["O", 0.2562, 0.6782, 0.876], ["O", 0.335, 0.8699, 0.6684], ["O", 0.8126, 0.641, 0.6242], ["O", 0.6796, 0.3568, 0.9673], ["O", 0.7935, 0.1609, 0.623], ["Ta", 0.8106, 0.2577, 0.8071], ["O", 0.2378, 0.6826, 0.7222], ["O", 0.8587, 0.6982, 0.965], ["O", 0.8945, 0.7306, 0.736], ["O", 0.1044, 0.2072, 0.8694], ["O", 0.0045, 0.2671, 0.6603], ["O", 0.3165, 0.8087, 0.7707], ["Si", 0.852, 0.5209, 0.904], ["O", 0.9593, 0.4834, 0.7239], ["O", 0.9927, 0.0337, 0.6261], ["N", 0.1695, 0.8521, 0.9618], ["N", 0.546, 0.3881, 0.8566], ["Si", 0.0628, 0.0889, 0.797], ["O", 0.8363, 0.159, 0.964], ["Ta", 0.5339, 0.3339, 0.9426], ["O", 0.7332, 0.5999, 0.7918], ["Si", 0.932, 0.0432, 0.736], ["O", 0.1418, 0.327, 0.9637], ["O", 0.0844, 0.9961, 0.9065], ["O", 0.3641, 0.8947, 0.9178], ["Si", 0.3263, 0.8525, 0.9516], ["O", 0.3277, 0.9651, 0.7239], ["Si", 0.5394, 0.4757, 0.889], ["Ta", 0.9975, 0.8419, 0.9386], ["O", 0.5681, 0.7798, 0.7807], ["O", 0.3058, 0.1282, 0.8493], ["O", 0.4727, 0.9822, 0.9671], ["Si", 0.7079, 0.2174, 0.6435], ["O", 0.7059, 0.4121, 0.7485], ["O", 0.4094, 0.1841, 0.6752], ["O", 0.9891, 0.3608, 0.8381], ["O", 0.3663, 0.1936, 0.9646], ["Si", 0.9925, 0.4105, 0.6552], ["Ta", 0.5853, 0.4284, 0.8173], ["Si", 0.806, 0.9572, 0.8373], ["O", 0.1174, 0.9705, 0.6655], ["Si", 0.3049, 0.5517, 0.8868], ["O", 0.7789, 0.9033, 0.7456], ["Si", 0.0039, 0.0728, 0.8914], ["Ta", 0.7731, 0.9827, 0.9378], ["N", 0.5285, 0.8738, 0.7269], ["O", 0.8751, 0.3919, 0.9157], ["O", 0.7398, 0.3762, 0.8186], ["O", 0.3697, 0.9683, 0.8158], ["O", 0.3444, 0.182, 0.6224], ["O", 0.4976, 0.102, 0.8772], ["N", 0.0065, 0.9924, 0.7095]]}, "definitions": "The barrier for holes is the channel's valence edge less the insulator's, and that for electrons is the insulator's conduction edge less the channel's. By our own rule, the glass's valence edge passes over one filled level for every 20 anions, which in oxides usually puts it 0.2 to 0.7 eV under the highest, and with nitrogen can put it further. Its conduction edge passes over up to as many empty levels that are spread over fewer than ten atoms.", "run_times": ["r²SCAN and HSE06 on the channel's crystal (8 atoms): 8 s on 16 vCPUs (Intel Xeon).", "melt, quench and vibrations of the glass with PET-MAD, 6 runs (108 atoms): 1,920 to 2,164 s each on 4 vCPUs (AMD EPYC).", "r²SCAN relaxation of the glass in the DFT code, 6 runs (108 atoms): 183 to 544 s each on 16 vCPUs (AMD EPYC, Intel Xeon).", "levels of the glass in the DFT code, once with HSE06 and twice with dielectric-dependent PBE0, 6 runs (108 atoms): 189 to 518 s each on 16 vCPUs (AMD EPYC, Intel Xeon).", "melt and quench of the insulator on the channel with PET-MAD, 10 runs (288 atoms): 819 to 2,105 s each on 16 vCPUs (AMD EPYC, Intel Xeon).", "r²SCAN relaxation of the stack in the DFT code, 10 runs (384 atoms): 202 to 443 s each on 16 vCPUs (AMD EPYC, Intel Xeon)."]}